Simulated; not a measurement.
{"formula": "CrNi12Ge3", "space_group": "P4/mmm", "property": "Bader charges", "method": {"name": "r²SCAN, with Bader's analysis of the density", "program": "our DFT code", "known_error": "In our tests on over 100 crystals, our DFT code's and VASP's mean charges of an element differed by 0.01 e in the median, and by about 0.3 e at most, in perchlorates, where our DFT code's match a calculation with all the electrons."}, "notes": ["Sites are numbered by element in the order of the structure's list, and are given only where an element's atoms differ by 0.05 e or more.", "A Bader charge is not an oxidation state: in a salt it's usually smaller, and in an alloy it also counts how the atoms share the space.", "Our own script averages the atoms' charges, and gives any maximum of the density on a bond between two like atoms of a non-metal or metalloid to those atoms.", "Electrons between the atoms, as in an electride, count as an atom's unless the density has a maximum there.", "The remaining notes are on the crystal's structure and ground state.", "r²SCAN puts the magnetic metals Cr, Fe and Co too low in energy beside many of their compounds, so one that has been made can seem unstable, most of all where that element is among its competing phases.", "r²SCAN can give a metal moments that are too large, or that the real one lacks, and can choose the wrong order."], "caution": "The crystal's structure or ground state is in some doubt; see the notes after the results.", "values": {"mean_charges_e": {"Cr": 0.87, "Ni": -0.12, "Ge": 0.21}, "charges_of_unlike_sites_e": {"Ni1": -0.26, "Ni2": -0.08, "Ni3": -0.08, "Ni4": -0.18, "Ni5": -0.07}, "mean_basin_volumes_Å3": {"Cr": 9.6, "Ni": 10.8, "Ge": 12.3}}, "structure": {"cell": {"a": 3.532, "c": 14.103}, "sites": [["Cr", "1a", 0, 0, 0], ["Ni", "1c", 0.5, 0.5, 0], ["Ni", "1d", 0.5, 0.5, 0.5], ["Ni", "2h", 0.5, 0.5, 0.2497], ["Ni", "4i", 0, 0.5, 0.1238], ["Ni", "4i", 0, 0.5, 0.3745], ["Ge", "1b", 0, 0, 0.5], ["Ge", "2g", 0, 0, 0.2498]], "relaxed_in": "r²SCAN", "starting_structure": "a calculated one from the Alexandria database"}, "ground_state": {"method": "r²SCAN", "program": "our DFT code", "energy_above_hull_meV_per_atom": 14, "magnetic_order": "ferromagnetic", "kind_of_order_is_decided_in_this_method": false}, "notes_on_the_results": {"notes": ["The remaining notes are on the crystal's structure and ground state.", "The magnetic order is undecided, since the lowest states are too close to rank with confidence."]}, "run_times": {"this_property": ["Our DFT code, r²SCAN single point with Bader charges (16 atoms, 1,352 k-points, spin-polarised): 94 s on 16 vCPUs (AMD EPYC)."]}}